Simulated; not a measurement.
{"formula": "Rb2KFeF6", "space_group": "Fm-3m", "property": "band gap and magnetic moments under pressure", "method": {"name": "r²SCAN+U (U = 2.5 eV on Fe), from cells of slightly less and more volume with the shape and atoms relaxed, at 0 K", "program": "dft", "known_error": "In our tests of r²SCAN on nine mostly stiff crystals without moments, the gap's dE/d ln V was on average 1.0 eV from the measured one and its dE/dP 7 meV per GPa, though a soft crystal's error per GPa can be many times that, and those tests say nothing of a magnet's slopes."}, "notes": ["The remaining notes are on the crystal's structure and ground state.", "In our tests on five chlorides and bromides, the gap in r²SCAN with a U was up to 1.5 eV too narrow. We have tested no fluoride, whose gap may be several eV too narrow.", "r²SCAN+U can choose the wrong magnetic order, or give one to a crystal that really has none."], "caution": "Some of these results are doubtful; see the notes after them.", "values": {"gap_slope_with_pressure_meV_per_GPa": -16.7, "gap_slope_with_log_volume_eV": 0.7, "least_direct_gap_slope_with_log_volume_eV": -2.13, "log_moment_slope_with_log_volume": 0.0, "hydrostatic_bulk_modulus_GPa": 42.0}, "structure": {"cell": {"a": 8.872}, "sites": [["Rb", "8c", 0.25, 0.25, 0.25], ["K", "4a", 0, 0, 0], ["Fe", "4b", 0.5, 0.5, 0.5], ["F", "24e", 0.2814, 0, 0]], "relaxed_in": "r²SCAN+U (U = 2.5 eV on Fe)", "starting_structure": "a measured one from the Crystallography Open Database"}, "ground_state": {"method": "r²SCAN+U", "program": "dft", "energy_above_hull_meV_per_atom": 0, "band_gap_eV": 3.96, "magnetic_order": "ferromagnetic", "kind_of_order_is_decided_in_this_method": false}, "notes_on_the_results": {"notes": ["With 2% less and more volume (steps of 0.02 in ln V), and the shape and atoms relaxed, in the same magnetic order, the pressure changes by +0.89 and −0.79 GPa, which is a bulk modulus of 42.0 GPa.", "The r²SCAN+U gap changes by −15 meV when squeezed and by +13 meV when stretched, so dE/d ln V is 0.70 eV and dE/dP is −16.7 meV per GPa.", "The least direct gap changes by +44 meV when squeezed and by −42 meV when stretched, so its dE/d ln V is −2.13 eV and its dE/dP is 50.7 meV per GPa.", "The integral of the spin density's size, which is 0.51 μB per atom, changes by 0.00% when squeezed and by 0.00% when stretched, so d ln m/d ln V is 0.00. The net moment doesn't change.", "A slope of under 1 eV in the volume is within the method's error, so even its sign is unsure.", "The remaining notes are on the crystal's structure and ground state.", "The magnetic order is undecided, since the lowest states are too close to rank with confidence.", "The gap depends on the order: in r²SCAN+U and on the same k-points, another state, with opposed spins and no net moment, has a gap that is 0.12 eV wider."]}, "run_times": {"this_property": ["r²SCAN+U relaxation in a fixed cell, 3 runs (10 atoms, 6×6×6 k-mesh, spin-polarised): from 7 s (1 step) to 12 s (3 steps) on 16 vCPUs (AMD EPYC), summing to 26 s.", "r²SCAN+U single point with band energies, 3 runs (10 atoms, 6×6×6 k-mesh, bands at 22 k-points, spin-polarised): 21 to 23 s each on 4 vCPUs (AMD EPYC), summing to 66 s.", "Together these used 11 vCPU-minutes."]}}